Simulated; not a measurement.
{"formula": "LaAgCdAs2", "space_group": "P3m1", "property": "Bader charges", "method": {"name": "r²SCAN, with Bader's analysis of the density", "program": "our DFT code", "known_error": "In our tests on over 100 crystals, our DFT code's and VASP's mean charges of an element differed by 0.01 e in the median, and by about 0.3 e at most, in perchlorates, where our DFT code's match a calculation with all the electrons."}, "notes": ["Sites are numbered by element in the order of the structure's list, and are given only where an element's atoms differ by 0.05 e or more.", "A Bader charge is not an oxidation state: in a salt it's usually smaller, and in an alloy it also counts how the atoms share the space.", "Our own script averages the atoms' charges, and gives any maximum of the density on a bond between two like atoms of a non-metal or metalloid to those atoms."], "structure": {"cell": {"a": 4.429, "c": 7.159}, "sites": [["La", "1a", 0, 0, 0], ["Ag", "1b", "1/3", "2/3", 0.3455], ["Cd", "1c", "2/3", "1/3", 0.6052], ["As", "1b", "1/3", "2/3", 0.7471], ["As", "1c", "2/3", "1/3", 0.2253]], "relaxed_in": "r²SCAN", "starting_structure": "a calculated one, made by putting other elements into a structure from the Materials Project or the Crystallography Open Database and relaxing it with the learned potential PET-OMat"}, "values": {"mean_charges_e": {"La": 1.67, "Ag": 0.03, "Cd": 0.54, "As": -1.12}, "charges_of_unlike_sites_e": {"As1": -1.18, "As2": -1.07}, "mean_basin_volumes_Å3": {"La": 22.4, "Ag": 22.0, "Cd": 21.1, "As": 28.1}}, "ground_state": {"method": "r²SCAN", "program": "our DFT code", "energy_above_hull_meV_per_atom": 0, "magnetic_order": "none"}, "notes_on_the_results": {"notes": ["The remaining notes are on the crystal's structure and ground state.", "At its size, the gap in r²SCAN is typically 20 to 40% too narrow, by our tests, and can be under half the real one."]}, "run_times": {"this_property": ["Our DFT code, r²SCAN single point with Bader charges (5 atoms, 450 k-points): 21 s on 4 vCPUs (Intel Xeon)."]}}